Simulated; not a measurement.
{"material": "amorphous Al₄₀Hf₃₀Si₃₀ oxide", "nominal_atomic_percent": {"Al": 14.29, "Hf": 10.71, "O": 64.29, "Si": 10.71}, "how_its_cells_were_made": "The learned potential PET-MAD-S 1.6 cooled 6 melts of about 98 atoms (starting temperature 4100 to 4500 K) at 90 to 99 K/ps, with its pressure corrected to DFT's, to 45% of their starting temperature, and then to 300 K in a few ps. VASP, in r²SCAN+rVV10 without spin, then relaxed each glass's atoms and volume at 0 K. Springs kept the hot anions from pairing. So fast a quench leaves more disorder than a real glass has, and the composition may really crystallise or unmix.", "cell": "Number 4 of 6. One cell's values scatter about the glass's.", "atoms_in_the_cell": {"Al": 14, "Hf": 10, "O": 63, "Si": 11}, "structure": {"method": "A learned potential's quench, last relaxed in r²SCAN+rVV10 by our DFT code.", "cubic_cell_side_angstrom": 10.565, "positions_angstrom": {"Al": [[9.33, 7.61, 5.31], [3.69, 5.92, 1.34], [8.19, 9.4, 7.7], [0.74, 6.01, 3.23], [0.97, 5.96, 0.05], [5.27, 5.42, 5.68], [7.4, 7.89, 0.16], [8.21, 6.51, 2.87], [4.76, 8.87, 0.55], [5.3, 7.18, 8.52], [3.23, 1.04, 9.47], [5.32, 2.17, 4.39], [9.46, 4.33, 9.48], [7.27, 1.48, 6.34]], "Hf": [[9.76, 0.1, 4.36], [6.09, 8.21, 5.35], [6.72, 4.44, 7.96], [3.48, 4.83, 8.67], [9.54, 0.26, 1.19], [0.53, 3.36, 4.96], [2.25, 1.03, 3.07], [6.91, 4.34, 1.21], [1.62, 8.62, 1.49], [6.85, 9.54, 2.58]], "O": [[6.82, 10.55, 7.54], [8.71, 0.67, 5.83], [0.23, 9.98, 2.49], [7.67, 4.76, 3.18], [6.28, 2.44, 1.49], [5.76, 9.77, 4.13], [9.41, 2.29, 1.31], [8.01, 8.47, 6.19], [7.06, 2.46, 4.57], [2.67, 5.33, 10.53], [8.39, 0.28, 2.93], [1.42, 0.97, 8.83], [0.4, 9.95, 10.51], [8.54, 5.28, 7.96], [1.56, 7.67, 10.15], [7.74, 4.09, 9.98], [2.82, 5.31, 2.79], [3.38, 9.59, 9.9], [1.49, 9.13, 8.13], [3.41, 5.45, 5.33], [6.97, 4.8, 5.77], [4.38, 1.54, 2.99], [5.9, 8.31, 9.69], [0.24, 4.19, 2.91], [0.37, 1.6, 4.02], [1.98, 5.43, 7.49], [3.56, 7.68, 1.22], [3.55, 7.26, 8.51], [7.99, 6.39, 1.11], [10.54, 8.92, 5.08], [3.93, 1.78, 0.3], [5.2, 5.11, 1.37], [8.37, 7.87, 8.85], [9.21, 3.7, 5.2], [2.6, 3.0, 8.85], [4.82, 9.16, 6.68], [4.91, 3.91, 4.25], [2.81, 10.15, 1.91], [0.62, 6.69, 1.6], [1.04, 5.42, 4.98], [1.66, 7.79, 3.46], [2.16, 10.2, 4.64], [2.18, 7.7, 5.95], [5.46, 6.67, 4.42], [6.12, 8.07, 1.49], [4.28, 0.83, 8.15], [5.49, 10.47, 1.2], [9.61, 10.26, 8.26], [5.44, 1.2, 5.88], [10.06, 7.03, 6.82], [5.9, 6.71, 6.97], [0.09, 4.32, 0.36], [1.22, 2.53, 6.61], [2.51, 3.06, 4.17], [5.38, 5.52, 9.27], [7.76, 8.03, 3.7], [1.4, 2.14, 1.6], [9.66, 6.54, 3.89], [10.27, 6.04, 9.35], [8.22, 9.4, 0.71], [10.33, 3.06, 8.68], [7.22, 2.66, 7.57], [4.78, 4.32, 7.14]], "Si": [[2.56, 8.38, 9.1], [5.2, 0.09, 7.12], [5.01, 1.45, 1.42], [7.74, 3.95, 4.64], [1.17, 2.53, 8.2], [0.48, 10.15, 8.89], [3.38, 4.41, 4.01], [0.18, 3.22, 1.57], [2.07, 6.1, 6.05], [1.62, 8.71, 4.8], [9.33, 6.67, 8.18]]}}, "density": {"method": "The volume that VASP's r²SCAN+rVV10 gave after the learned potential's quench.", "known_error": "It was 4% from the measured density (root mean square) in 45 oxide glasses and dense films.", "g_per_cm3": 4.9}, "thermal_conductivity": {"method": "Calculated by the harmonic theory of Allen and Feldman, in r²SCAN+rVV10 without spin, by our plane-wave PAW DFT code. That relaxed the cell's atoms again at its volume, to 0.003 eV/Å, and found its force constants by perturbation theory, at 500 eV and Γ. They were interpolated to 4×4×4 wavevectors, with the long-ranged forces of the Born charges. A mode's diffusivity sums its couplings to the others by the heat flux, and we gave that sum's delta function a Gaussian's standard deviation of 1.4 meV, which is four spacings of the lower half of the modes. The modes have Bose–Einstein statistics, and the structure is frozen at every temperature. Anharmonicity, the long free paths of sound waves, any electrons' heat and a film's interfaces are left out.", "known_error": "It usually reads low, and it failed its check on films. For about 55 bulk oxide glasses at room temperature, it gave a median 0.8 of the measured value, and 0.65 to 1.1 for eight in ten. About a quarter of those were measured as diffusivities, which we multiplied by our own heat capacities. For 19 oxide and nitride films the median was 0.8 too, but that range was 0.5 to 1.6, and it predicted the changes between one laboratory's films no better than assuming none. In–Zn and In–Ga–Zn oxides read 0.45 to 0.75, and no oxide of Hf or Zr could be checked. Other temperatures are nearly unchecked, and the cold values can be much lower still, as Si₃N₄'s was at 100 K.", "at_300_k_w_per_m_k": 0.804, "along_x_y_and_z_at_300_k_w_per_m_k": [0.798, 0.85, 0.765], "by_temperature_w_per_m_k": {"100 K": 0.355, "150 K": 0.517, "200 K": 0.641, "250 K": 0.734, "300 K": 0.804, "400 K": 0.897, "500 K": 0.953, "600 K": 0.988}}, "dielectric_response": {"method": "Perturbation theory in r²SCAN+rVV10 by our DFT code, on a shifted 2×2×2 mesh, with the ions' part from the harmonic modes at Γ. One soft mode can dominate that part in a cell.", "known_error": "These weren't themselves checked against measurements. In 356 oxide cells both constants were a median 2% above those of a method in VASP, whose static constant erred by about 25% against measured oxides. That one was 1.6 to 1.8 times too high for five of nine films with much La or Zr, and only 0.4 to 0.6 of the four highest measured constants, those of Nb₂O₅, SrTa₂O₆, LaLuO₃ and a bismuth borate.", "electronic_dielectric_constant": 3.06, "static_dielectric_constant": 11.4, "mean_born_charges_e": {"Al": 2.96, "Hf": 4.4, "O": -1.94, "Si": 3.37}}, "run_times": ["r²SCAN+rVV10 relaxation, perturbation theory with a field and Allen–Feldman sums in our DFT code (98 atoms): 516 s on 16 vCPUs (AMD EPYC)."]}